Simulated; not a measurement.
{"material": "amorphous Al₁O₀.₃₃N₀.₇₈ on monolayer MoS₂", "family": "amorphous insulators on monolayer channels", "design": {"channel": "MoS2", "host": "Al", "guest": null, "share": 0.3, "nitrogen": 0.7}, "what": "one periodic stack of amorphous Al₁O₀.₃₃N₀.₇₈ and monolayer MoS₂, with two interfaces", "formula": "Al72Mo12H8N58O25S24", "method": "A stack is periodic, with one perfect trigonal prismatic sheet of 12 formula units between the two faces of a film of the insulator. The film was melted and quenched alone by the learned potential PET-MAD, with every mass set to 25 u, and four hydrogens on each face, which extra anions balance (two H₂O in an oxide). Restraints kept it within 21 Å, the anions apart, and each hydrogen on an anion near its face. That potential, with D3's dispersion, laid the sheet on the film and set the stack's height. Then r²SCAN+rVV10 relaxed its atoms for up to about eight steps at Γ, and r²SCAN at one other k-point lined up the sheet and the film's middle by the potentials at their atoms. The insulator's edges are medians over 6 cells of the glass alone, which PET-MAD quenched and r²SCAN relaxed. They are from PBE0 with 1/ε∞ of exact exchange, in one snapshot of PET-MAD's zero-point and 300 K vibrations. The sheet is cut from the 2H crystal, as r²SCAN+rVV10 relaxes that. Its edges are the free sheet's in HSE06, each moved as spin–orbit coupling moves r²SCAN's. The code is our DFT code, but for the crystal, the spin–orbit shifts and the glass's ε∞, which are VASP's.", "check_against_measurements": {"summary": "This method failed its check, against 20 barriers for holes by photoemission on MoS₂ and WS₂ of one or more layers. A change of insulator was 1.31 eV off (root mean square), where 0.5 was allowed and predicting no change gives 1.28. The values were 1.0 eV off, and the worst, one each of TiO₂ and ZnO, 2.5 eV. Three changes of channel on silica were 0.95 eV off, against 0.57. Six conduction edges by internal photoemission were from 0.4 eV too low to 1.4 eV too high. These figures are from before hydrogen was tethered to the anions in the melt. The channel's gap, which the barrier for electrons subtracts, is unchecked, as are the density, the permittivity and the bonds.", "properties": {}}, "caveats": ["The barriers rest on the dipoles of the film's faces, which the potential and the assumed amount of hydrogen set, and the standard errors leave that out. The potential feels no long-range field, and nothing keeps a film unpolarised. So a stack's barriers are for the film's middle, between faces whose own can differ by 2 eV. An insulator that is grown on a sheet may meet it quite differently, and its screening of the sheet's gap isn't included.", "A stack has a gap if r²SCAN gives it over 0.3 eV at its one k-point. The others are averaged in, and the mean is unsound if they are the majority.", "By our own rule, a cell is partly crystallised if its cations' strongest Bragg peak is over half a perfect crystal's. Glassy ones have 0.15 to 0.4 of it, and some lie between.", "The hybrid's gaps of these glasses can miss those of real films by about 2 eV either way. Silica's is 9.9 eV against a measured 8.9 (Afanas'ev and Stesmans, 2000).", "The quick quench leaves defects in some films, such as molecules of water, or silicon with under four anions."], "this_stack": {"electron_barrier_ev": 2.658, "hole_barrier_ev": -0.382, "r2scan_gap_at_one_k_point_ev": 0.145}, "mean_of_all_stacks": {"electron_barrier_ev": 1.55, "hole_barrier_ev": 0.725, "percent_with_a_gap": 93.75}, "partly_crystallised": false, "strongest_bragg_peak_of_the_cations": 0.261, "closest_pair_across_without_hydrogen": {"atoms": "S–Al", "angstrom": 2.45}, "hydrogens_on_no_anion": 0, "oxygens_with_two_or_more_hydrogens": 0, "quench_ps": 13.8, "structure_from_learned_potential": {"lattice_angstrom": [[11.0, 0.0, 0.0], [-5.5, 9.526, 0.0], [0.0, 0.0, 25.181]], "sites_fractional": [["Mo", 0.1779, 0.7183, 0.054], ["S", 0.8448, 0.3841, 0.9921], ["S", 0.8438, 0.3847, 0.1161], ["Mo", 0.3447, 0.0521, 0.053], ["S", 0.0119, 0.7173, 0.9915], ["S", 0.0111, 0.7199, 0.1152], ["Mo", 0.1777, 0.2181, 0.0534], ["S", 0.8444, 0.8847, 0.9913], ["S", 0.848, 0.8862, 0.1151], ["Mo", 0.3418, 0.5505, 0.055], ["S", 0.0114, 0.2203, 0.9923], ["S", 0.0114, 0.2181, 0.1153], ["Mo", 0.5095, 0.8862, 0.0546], ["S", 0.1774, 0.5515, 0.9925], ["S", 0.1769, 0.5539, 0.1167], ["Mo", 0.5102, 0.3848, 0.0538], ["S", 0.1782, 0.0521, 0.9911], ["S", 0.1774, 0.0513, 0.1145], ["Mo", 0.6802, 0.7196, 0.0539], ["S", 0.3441, 0.3865, 0.9924], ["S", 0.3429, 0.3829, 0.1156], ["Mo", 0.844, 0.0512, 0.0535], ["S", 0.5097, 0.7181, 0.9935], ["S", 0.5138, 0.7209, 0.1149], ["Mo", 0.6772, 0.2194, 0.0542], ["S", 0.3442, 0.8835, 0.9918], ["S", 0.3437, 0.8869, 0.1157], ["Mo", 0.8452, 0.5511, 0.0538], ["S", 0.512, 0.2199, 0.9915], ["S", 0.5109, 0.2194, 0.1154], ["Mo", 0.0118, 0.885, 0.0526], ["S", 0.6782, 0.552, 0.993], ["S", 0.6785, 0.5526, 0.1155], ["Mo", 0.0113, 0.386, 0.0545], ["S", 0.6725, 0.0508, 0.994], ["S", 0.6784, 0.053, 0.1157], ["Al", 0.009, 0.3553, 0.278], ["O", 0.1811, 0.9073, 0.8377], ["Al", 0.9301, 0.0178, 0.8522], ["Al", 0.8783, 0.078, 0.6477], ["Al", 0.8068, 0.901, 0.7495], ["O", 0.3158, 0.9557, 0.4724], ["Al", 0.7199, 0.5907, 0.5553], ["N", 0.0755, 0.6774, 0.2602], ["N", 0.8665, 0.0593, 0.7895], ["N", 0.5828, 0.2454, 0.3205], ["Al", 0.6999, 0.707, 0.8454], ["N", 0.3749, 0.4467, 0.8455], ["O", 0.2805, 0.2335, 0.5757], ["N", 0.0994, 0.0612, 0.4462], ["N", 0.7927, 0.0822, 0.5792], ["O", 0.3766, 0.0822, 0.2308], ["N", 0.6223, 0.0921, 0.2339], ["N", 0.4241, 0.6331, 0.3418], ["N", 0.0467, 0.822, 0.3591], ["Al", 0.3564, 0.5008, 0.2776], ["Al", 0.9884, 0.8487, 0.6813], ["Al", 0.2302, 0.7692, 0.6813], ["Al", 0.7692, 0.6426, 0.7408], ["N", 0.944, 0.2363, 0.6878], ["Al", 0.0276, 0.2248, 0.381], ["Al", 0.7412, 0.204, 0.4342], ["O", 0.5433, 0.4517, 0.58], ["Al", 0.5522, 0.7534, 0.2103], ["Al", 0.9821, 0.4732, 0.3934], ["O", 0.2591, 0.3691, 0.6558], ["Al", 0.8086, 0.5207, 0.6396], ["O", 0.1418, 0.6121, 0.3648], ["N", 0.3249, 0.7146, 0.4475], ["Al", 0.7802, 0.4639, 0.8224], ["N", 0.7983, 0.0584, 0.8847], ["O", 0.5656, 0.7523, 0.8578], ["Al", 0.5362, 0.8449, 0.6698], ["N", 0.4918, 0.6591, 0.6595], ["Al", 0.1638, 0.7115, 0.4801], ["O", 0.7194, 0.8847, 0.2223], ["O", 0.8715, 0.4463, 0.6874], ["N", 0.4096, 0.7796, 0.2391], ["Al", 0.1594, 0.7678, 0.3262], ["N", 0.8509, 0.1164, 0.4206], ["Al", 0.4547, 0.0869, 0.3577], ["Al", 0.2771, 0.578, 0.3921], ["N", 0.218, 0.7361, 0.5548], ["O", 0.0251, 0.7516, 0.4852], ["Al", 0.3121, 0.8501, 0.8093], ["N", 0.394, 0.3577, 0.2905], ["O", 0.1653, 0.2267, 0.7555], ["Al", 0.6102, 0.9315, 0.8611], ["O", 0.5579, 0.0685, 0.4161], ["Al", 0.8614, 0.7263, 0.3513], ["O", 0.3795, 0.2723, 0.4796], ["Al", 0.2088, 0.2052, 0.6896], ["N", 0.3267, 0.538, 0.5552], ["N", 0.8822, 0.5888, 0.5741], ["Al", 0.7311, 0.0272, 0.256], ["Al", 0.6887, 0.7417, 0.6486], ["N", 0.5299, 0.6252, 0.4614], ["Al", 0.6772, 0.2665, 0.258], ["Al", 0.1931, 0.3408, 0.5748], ["Al", 0.5559, 0.623, 0.3862], ["Al", 0.3902, 0.9078, 0.5732], ["N", 0.0688, 0.2379, 0.5131], ["N", 0.187, 0.4706, 0.2553], ["N", 0.8018, 0.6752, 0.6691], ["N", 0.6666, 0.4571, 0.7617], ["N", 0.538, 0.4432, 0.3909], ["Al", 0.4816, 0.5738, 0.5933], ["Al", 0.7325, 0.7253, 0.4627], ["N", 0.3014, 0.1257, 0.3554], ["Al", 0.4693, 0.267, 0.6096], ["N", 0.6663, 0.5273, 0.8607], ["Al", 0.9267, 0.264, 0.5442], ["N", 0.7202, 0.5498, 0.4845], ["Al", 0.0106, 0.0765, 0.2738], ["N", 0.6638, 0.7251, 0.5748], ["Al", 0.8805, 0.5479, 0.2606], ["Al", 0.6458, 0.1196, 0.5486], ["N", 0.7774, 0.27, 0.5071], ["N", 0.3698, 0.9061, 0.3231], ["Al", 0.5307, 0.4479, 0.4645], ["Al", 0.673, 0.4035, 0.3619], ["Al", 0.4469, 0.9158, 0.4577], ["O", 0.869, 0.3821, 0.2629], ["Al", 0.0065, 0.4102, 0.662], ["O", 0.6369, 0.353, 0.6472], ["N", 0.4733, 0.1172, 0.563], ["N", 0.4926, 0.9748, 0.8324], ["N", 0.332, 0.1424, 0.6633], ["Al", 0.7134, 0.901, 0.5456], ["N", 0.2638, 0.6718, 0.8303], ["N", 0.9857, 0.0584, 0.3441], ["N", 0.0363, 0.0376, 0.6558], ["N", 0.9409, 0.8311, 0.7522], ["Al", 0.2084, 0.2532, 0.4649], ["Al", 0.5547, 0.1518, 0.8072], ["Al", 0.0345, 0.9126, 0.4947], ["Al", 0.0635, 0.7579, 0.5719], ["N", 0.4171, 0.9034, 0.647], ["Al", 0.7971, 0.9627, 0.3712], ["N", 0.1478, 0.071, 0.2427], ["Al", 0.4171, 0.6709, 0.4996], ["N", 0.7298, 0.9123, 0.6824], ["N", 0.7631, 0.5656, 0.3124], ["Al", 0.3195, 0.5344, 0.6908], ["Al", 0.6831, 0.3342, 0.7138], ["N", 0.4269, 0.2116, 0.822], ["N", 0.1262, 0.1455, 0.8609], ["N", 0.9232, 0.1679, 0.2515], ["Al", 0.9441, 0.0767, 0.474], ["Al", 0.3624, 0.3194, 0.3642], ["N", 0.8458, 0.8941, 0.4982], ["Al", 0.0852, 0.541, 0.8192], ["Al", 0.3917, 0.6176, 0.8201], ["N", 0.0391, 0.3488, 0.8125], ["O", 0.9913, 0.3449, 0.3491], ["N", 0.794, 0.3878, 0.4091], ["Al", 0.9934, 0.2178, 0.7518], ["N", 0.7458, 0.7735, 0.3883], ["N", 0.2219, 0.3579, 0.4017], ["Al", 0.8507, 0.2104, 0.8337], ["Al", 0.1169, 0.0062, 0.3773], ["O", 0.6869, 0.4229, 0.2259], ["Al", 0.1821, 0.0655, 0.6098], ["Al", 0.2125, 0.6406, 0.2387], ["Al", 0.5895, 0.4745, 0.2671], ["Al", 0.2552, 0.089, 0.8408], ["Al", 0.3291, 0.0941, 0.5148], ["N", 0.7374, 0.281, 0.8254], ["Al", 0.3151, 0.1648, 0.2801], ["Al", 0.4722, 0.8115, 0.3165], ["Al", 0.195, 0.5778, 0.5892], ["Al", 0.1986, 0.3232, 0.8172], ["N", 0.5178, 0.5795, 0.2303], ["N", 0.5371, 0.9038, 0.5228], ["Al", 0.5133, 0.4012, 0.8157], ["O", 0.8827, 0.8361, 0.8571], ["O", 0.5637, 0.157, 0.7322], ["N", 0.1488, 0.9573, 0.553], ["Al", 0.4418, 0.9672, 0.2485], ["O", 0.3436, 0.5283, 0.7582], ["N", 0.046, 0.3958, 0.5906], ["N", 0.2868, 0.8809, 0.7398], ["N", 0.9615, 0.6053, 0.8184], ["Al", 0.8401, 0.4681, 0.4847], ["O", 0.0988, 0.7984, 0.6466], ["O", 0.0261, 0.5274, 0.4628], ["Al", 0.0045, 0.7897, 0.8149], ["Al", 0.4012, 0.0363, 0.6984], ["O", 0.664, 0.9389, 0.3228], ["N", 0.1876, 0.5859, 0.6669], ["O", 0.6809, 0.7242, 0.7751], ["H", 0.3171, 0.0672, 0.2005], ["H", 0.1274, 0.9734, 0.2323], ["H", 0.9343, 0.1829, 0.2112], ["H", 0.479, 0.5153, 0.1977], ["H", 0.3836, 0.4357, 0.8853], ["H", 0.1441, 0.1728, 0.9003], ["H", 0.6535, 0.5079, 0.9005], ["H", 0.8014, 0.0798, 0.9241]]}, "structure_after_r2scan": {"lattice_angstrom": [[11.0, 0.0, 0.0], [-5.5, 9.526, 0.0], [0.0, 0.0, 25.181]], "sites_fractional": [["Mo", 0.2295, 0.7923, 0.0555], ["S", 0.8954, 0.4588, 0.9941], ["S", 0.8974, 0.4606, 0.1187], ["Mo", 0.3973, 0.126, 0.0549], ["S", 0.0634, 0.7915, 0.993], ["S", 0.064, 0.7942, 0.1178], ["Mo", 0.2285, 0.2911, 0.054], ["S", 0.8972, 0.9586, 0.9935], ["S", 0.899, 0.9597, 0.1175], ["Mo", 0.3935, 0.624, 0.0555], ["S", 0.0607, 0.2922, 0.9926], ["S", 0.0634, 0.2914, 0.1171], ["Mo", 0.5633, 0.9607, 0.0571], ["S", 0.2281, 0.6251, 0.9934], ["S", 0.2274, 0.6254, 0.1184], ["Mo", 0.5631, 0.459, 0.0553], ["S", 0.2309, 0.1247, 0.9925], ["S", 0.2301, 0.1265, 0.1162], ["Mo", 0.7318, 0.7925, 0.0557], ["S", 0.3967, 0.4599, 0.9927], ["S", 0.3925, 0.455, 0.1158], ["Mo", 0.8959, 0.1254, 0.0553], ["S", 0.563, 0.7939, 0.9946], ["S", 0.5625, 0.7892, 0.1171], ["Mo", 0.7294, 0.2938, 0.0572], ["S", 0.3978, 0.9585, 0.9935], ["S", 0.3957, 0.9596, 0.1178], ["Mo", 0.8972, 0.6265, 0.0559], ["S", 0.5648, 0.2931, 0.9934], ["S", 0.5602, 0.2916, 0.118], ["Mo", 0.064, 0.9589, 0.0549], ["S", 0.731, 0.6265, 0.9937], ["S", 0.7302, 0.6253, 0.1179], ["Mo", 0.0622, 0.4589, 0.0558], ["S", 0.7274, 0.1286, 0.9958], ["S", 0.7313, 0.1268, 0.1188], ["Al", 0.0083, 0.3512, 0.2761], ["O", 0.1614, 0.878, 0.8377], ["Al", 0.9067, 0.987, 0.8532], ["Al", 0.8653, 0.0598, 0.6482], ["Al", 0.7899, 0.878, 0.7496], ["O", 0.3129, 0.9563, 0.4741], ["Al", 0.7098, 0.574, 0.5543], ["N", 0.0739, 0.6728, 0.2569], ["N", 0.8482, 0.0351, 0.7906], ["N", 0.5769, 0.2354, 0.3183], ["Al", 0.6776, 0.6783, 0.8457], ["N", 0.3494, 0.4172, 0.8446], ["O", 0.2704, 0.2109, 0.5737], ["N", 0.0915, 0.0487, 0.4448], ["N", 0.7818, 0.0657, 0.5792], ["O", 0.3717, 0.0763, 0.2283], ["N", 0.6211, 0.0874, 0.2317], ["N", 0.416, 0.6251, 0.3407], ["N", 0.0395, 0.8138, 0.3553], ["Al", 0.3529, 0.4961, 0.2767], ["Al", 0.9753, 0.8298, 0.6827], ["Al", 0.2182, 0.7498, 0.6809], ["Al", 0.7531, 0.6199, 0.7412], ["N", 0.9296, 0.2175, 0.6888], ["Al", 0.0189, 0.213, 0.379], ["Al", 0.7319, 0.1889, 0.4333], ["O", 0.5332, 0.4356, 0.58], ["Al", 0.5613, 0.757, 0.2133], ["Al", 0.9725, 0.4595, 0.3921], ["O", 0.247, 0.3489, 0.6548], ["Al", 0.7968, 0.5031, 0.6397], ["O", 0.1313, 0.6014, 0.3635], ["N", 0.3141, 0.7046, 0.4469], ["Al", 0.7576, 0.4359, 0.8238], ["N", 0.7719, 0.0247, 0.8855], ["O", 0.542, 0.7206, 0.8586], ["Al", 0.5235, 0.8264, 0.6688], ["N", 0.4805, 0.6425, 0.657], ["Al", 0.1484, 0.6887, 0.4802], ["O", 0.7314, 0.8849, 0.2257], ["O", 0.8589, 0.4276, 0.6878], ["N", 0.4117, 0.778, 0.2377], ["Al", 0.153, 0.7586, 0.3245], ["N", 0.8442, 0.1048, 0.4193], ["Al", 0.4469, 0.0779, 0.3565], ["Al", 0.2682, 0.5688, 0.3911], ["N", 0.2044, 0.7184, 0.5546], ["O", 0.0178, 0.738, 0.4792], ["Al", 0.2917, 0.8225, 0.8091], ["N", 0.3865, 0.3494, 0.2877], ["O", 0.1482, 0.2057, 0.7571], ["Al", 0.586, 0.8991, 0.8611], ["O", 0.5483, 0.0552, 0.4144], ["Al", 0.8543, 0.7162, 0.3506], ["O", 0.371, 0.2647, 0.4787], ["Al", 0.1935, 0.1863, 0.6905], ["N", 0.3168, 0.5229, 0.5534], ["N", 0.8717, 0.5733, 0.5742], ["Al", 0.7316, 0.0269, 0.2571], ["Al", 0.6772, 0.7237, 0.6479], ["N", 0.5216, 0.6153, 0.4599], ["Al", 0.6752, 0.2619, 0.2564], ["Al", 0.1836, 0.3237, 0.5733], ["Al", 0.5475, 0.6133, 0.3852], ["Al", 0.3761, 0.8934, 0.5726], ["N", 0.0601, 0.2243, 0.5119], ["N", 0.1857, 0.468, 0.2519], ["N", 0.7884, 0.656, 0.6698], ["N", 0.649, 0.4332, 0.7622], ["N", 0.5301, 0.4334, 0.3887], ["Al", 0.4724, 0.5587, 0.5914], ["Al", 0.7246, 0.7124, 0.4618], ["N", 0.2944, 0.1171, 0.3531], ["Al", 0.4585, 0.2506, 0.6104], ["N", 0.6408, 0.4972, 0.8615], ["Al", 0.9162, 0.2472, 0.544], ["N", 0.7102, 0.5351, 0.4831], ["Al", 0.9975, 0.0571, 0.2713], ["N", 0.6559, 0.7098, 0.574], ["Al", 0.8781, 0.5422, 0.2593], ["Al", 0.6341, 0.1025, 0.5485], ["N", 0.766, 0.2528, 0.5062], ["N", 0.3627, 0.8983, 0.3212], ["Al", 0.521, 0.4375, 0.4627], ["Al", 0.6654, 0.3921, 0.3611], ["Al", 0.4341, 0.9063, 0.4578], ["O", 0.8667, 0.3766, 0.2611], ["Al", 0.9949, 0.3917, 0.6622], ["O", 0.6253, 0.3356, 0.6474], ["N", 0.4639, 0.1033, 0.5645], ["N", 0.4725, 0.9474, 0.8324], ["N", 0.3186, 0.1253, 0.6641], ["Al", 0.7052, 0.886, 0.5449], ["N", 0.2418, 0.6437, 0.8307], ["N", 0.9765, 0.0462, 0.342], ["N", 0.0237, 0.0188, 0.657], ["N", 0.9259, 0.8089, 0.7536], ["Al", 0.1992, 0.2415, 0.463], ["Al", 0.5359, 0.1259, 0.8072], ["Al", 0.0273, 0.8969, 0.493], ["Al", 0.0516, 0.7414, 0.5742], ["N", 0.4035, 0.8849, 0.6469], ["Al", 0.79, 0.9518, 0.3706], ["N", 0.1357, 0.0483, 0.2416], ["Al", 0.4091, 0.6615, 0.4989], ["N", 0.7163, 0.8931, 0.6825], ["N", 0.7588, 0.5548, 0.3119], ["Al", 0.3097, 0.5166, 0.6889], ["Al", 0.6701, 0.314, 0.7136], ["N", 0.4062, 0.1845, 0.8205], ["N", 0.1038, 0.1115, 0.8619], ["N", 0.9253, 0.1648, 0.2497], ["Al", 0.9367, 0.0633, 0.4728], ["Al", 0.3539, 0.3101, 0.3624], ["N", 0.8377, 0.881, 0.4972], ["Al", 0.0625, 0.5128, 0.8206], ["Al", 0.3698, 0.5896, 0.8191], ["N", 0.0175, 0.3204, 0.8154], ["O", 0.9848, 0.3344, 0.347], ["N", 0.7845, 0.3733, 0.408], ["Al", 0.975, 0.1955, 0.753], ["N", 0.7377, 0.7624, 0.3869], ["N", 0.2134, 0.3465, 0.3995], ["Al", 0.8277, 0.1806, 0.8345], ["Al", 0.1094, 0.9964, 0.3755], ["O", 0.6844, 0.4187, 0.2242], ["Al", 0.1686, 0.0456, 0.6106], ["Al", 0.2133, 0.6388, 0.2356], ["Al", 0.5856, 0.4663, 0.2669], ["Al", 0.2338, 0.0591, 0.8369], ["Al", 0.3192, 0.0884, 0.5173], ["N", 0.7163, 0.2538, 0.8283], ["Al", 0.3069, 0.1558, 0.2783], ["Al", 0.4662, 0.8054, 0.3164], ["Al", 0.1841, 0.5601, 0.5888], ["Al", 0.1705, 0.2869, 0.8219], ["N", 0.5213, 0.5804, 0.2315], ["N", 0.5252, 0.889, 0.5224], ["Al", 0.4904, 0.3742, 0.8142], ["O", 0.8597, 0.8061, 0.859], ["O", 0.5515, 0.1362, 0.7323], ["N", 0.1325, 0.9365, 0.5538], ["Al", 0.4396, 0.9642, 0.2477], ["O", 0.3451, 0.5202, 0.7553], ["N", 0.0358, 0.3773, 0.5908], ["N", 0.2733, 0.8616, 0.7397], ["N", 0.9392, 0.5774, 0.8209], ["Al", 0.827, 0.4497, 0.4831], ["O", 0.0862, 0.78, 0.6479], ["O", 0.0151, 0.5069, 0.4621], ["Al", 0.9833, 0.7617, 0.8164], ["Al", 0.3882, 0.0183, 0.6981], ["O", 0.6576, 0.9335, 0.3223], ["N", 0.1762, 0.5674, 0.6666], ["O", 0.6655, 0.7014, 0.7756], ["H", 0.2932, 0.0465, 0.2041], ["H", 0.1148, 0.9466, 0.2411], ["H", 0.934, 0.1773, 0.2093], ["H", 0.4806, 0.5169, 0.1988], ["H", 0.3632, 0.4114, 0.8845], ["H", 0.1265, 0.133, 0.9014], ["H", 0.6232, 0.4755, 0.901], ["H", 0.7722, 0.046, 0.9247]]}, "definitions": "The barrier for holes is the channel's valence edge less the insulator's, and that for electrons is the insulator's conduction edge less the channel's. By our own rule, the glass's valence edge passes over one filled level for every 20 anions, which in oxides usually puts it 0.2 to 0.7 eV under the highest, and with nitrogen can put it further. Its conduction edge passes over up to as many empty levels that are spread over fewer than ten atoms.", "run_times": ["r²SCAN and HSE06 on the channel in our DFT code, 2 runs (3 to 12 atoms): 8 to 30 s each on 16 vCPUs (AMD EPYC, Intel Xeon).", "melt, quench and vibrations of the glass with PET-MAD, 6 runs (135 atoms): 2,981 to 3,969 s each on 4 vCPUs (AMD EPYC).", "r²SCAN relaxation of the glass in our DFT code, 6 runs (135 atoms): 101 to 313 s each on 16 vCPUs (AMD EPYC, Intel Xeon).", "levels of the glass in our DFT code, once with HSE06 and twice with dielectric-dependent PBE0, 6 runs (135 atoms): 125 to 267 s each on 16 vCPUs (AMD EPYC).", "melt and quench of the film with PET-MAD, 16 runs (163 atoms): 945 to 3,179 s each on 4 vCPUs (AMD EPYC, Intel Xeon).", "relaxation of the sheet on the film with PET-MAD and D3, 16 runs (199 atoms): 350 to 1,351 s each on 4 vCPUs (AMD EPYC, Intel Xeon).", "r²SCAN+rVV10 relaxation of the stack in our DFT code, 16 runs (199 atoms): 61 to 206 s each on 16 vCPUs (AMD EPYC, Intel Xeon)."]}